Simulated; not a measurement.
{"formula": "TiCr", "space_group": "P2_1/m", "property": "orbital make-up of the electronic states", "method": {"name": "r²SCAN, with Löwdin's projections of the states", "program": "our DFT code", "known_error": "In our tests on 61 crystals, our DFT code and VASP agreed within 0.05 eV on a centre and 1 point on a share nine times in ten, but another choice of orbitals often changes a share by 10 to 60% of itself, and typically moves a centre by 0.1 eV, or by 0.3 for an early metal's d and 0.7 for a metal's p."}, "notes": ["Our DFT code projects the states on free atoms' orbitals, made orthogonal by Löwdin's method, and our own script averages over energy, so counts and shares are approximate.", "A shell's centre is the mean energy of the middle 80% of its filled states, over all its element's atoms, and its marks are the means around their 10% and 90% points. Its count includes its share of the bonds, so a formally empty shell has one too.", "Energies are from the Fermi level, and states are counted down to −17 eV. A shell may have gaps between its marks, so its centre is a mean and needn't be a level. Weight in a distant band can pull a mark far out, and the centre too.", "Densities of states are of both spins, and are converged to about 5%, except beside narrow peaks and in dips. Those at the Fermi level are averaged over about 0.1 eV, so beside a steep edge they take in its tail.", "The rest of the states lies in shells that aren't named, such as most elements' outer s, or in no orbital, as between the atoms. Most metals' empty p shells aren't projected on, so their neighbours' counts and shares take in part of that weight.", "The remaining notes are on the crystal's structure and ground state.", "r²SCAN puts the magnetic metals Cr, Fe and Co too low in energy beside many of their compounds, so one that has been made can seem unstable, most of all where that element is among its competing phases.", "r²SCAN can give a metal moments that are too large, or that the real one lacks, and can choose the wrong order."], "structure": {"cell": {"a": 5.17, "b": 4.349, "c": 5.383, "beta": 100.73}, "sites": [["Ti", "2e", 0.1165, 0.25, 0.1828], ["Ti", "2e", 0.6626, 0.25, 0.4456], ["Cr", "2e", 0.1496, 0.25, 0.6969], ["Cr", "2e", 0.6092, 0.25, 0.9364]], "relaxed_in": "r²SCAN", "starting_structure": "a calculated one from the Open Quantum Materials Database"}, "values": {"filled_shells": {"Ti 3d": {"electrons_per_atom": 2.9, "centre_eV": -1.61, "lower_mark_eV": -3.1, "upper_mark_eV": -0.4}, "Cr 3d": {"electrons_per_atom": 5.1, "centre_eV": -1.95, "lower_mark_eV": -3.1, "upper_mark_eV": -0.7}}, "states_at_the_fermi_level_per_eV_per_atom": 0.67, "mean_states_per_eV_per_atom_in_ranges_from_the_fermi_level": {"−1.5 to 0 eV": 1.13, "−0.3 to 0 eV": 0.75, "0 to 0.3 eV": 0.85, "0 to 1.5 eV": 1.07}, "shares_at_the_fermi_level_percent": {"Ti 3d": 47, "Cr 3d": 36, "the rest": 17}, "states_at_the_fermi_level_per_eV_per_atom_of_its_element": {"Ti 3d": 0.63, "Cr 3d": 0.48}}, "ground_state": {"method": "r²SCAN", "program": "our DFT code", "energy_above_hull_meV_per_atom": 76, "magnetic_order": "antiferromagnetic"}, "notes_on_the_results": {"notes": ["Within 1.5 eV of the Fermi level the density of states, per eV and atom and averaged over about 0.1 eV, is highest (1.72) at the lower end of that range. Within 1.5 eV of the Fermi level it is lowest (0.67) at −0.05 eV."]}, "run_times": {"this_property": ["Our DFT code, r²SCAN single point with density of states (16 atoms, 224 k-points, 1,365-point k-mesh for the density of states, spin-polarised): 65 s on 16 vCPUs (AMD EPYC)."]}}